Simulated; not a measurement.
{"formula": "NaNO2", "space_group": "Imm2", "property": "the elastic constants, and the bulk, shear and Young's moduli", "method": {"name": "small strains, starting from the crystal as relaxed in r²SCAN", "program": "VASP 6.6.1", "run_in": "r²SCAN", "as_run": ["VASP strained the relaxed crystal, in r²SCAN."], "by_quantity": ["bulk modulus: r²SCAN, Hill's mean"], "in_general": "The cell is strained slightly along each independent direction, its atoms are relaxed, and the elastic constants are read from the stresses, in the ground state's own method and magnetic order. The moduli are Hill's means for a dense polycrystal at 0 K. They say how a perfect crystal gives at first, and nothing of when it yields or breaks. Our DFT code, VASP or ABINIT gives the forces and stresses, and our own scripts fit the constants to them. Outside our DFT code they also relax the atoms, and they correct VASP's stress for its cutoff."}, "notes": ["VASP strained the relaxed crystal, in r²SCAN."], "caution": "Some of these results are doubtful; see the notes after them.", "structure": {"cell": {"a": 3.481, "b": 5.376, "c": 5.501}, "sites": [["Na", "2a", 0, 0, 0], ["N", "2a", 0, 0, 0.4639], ["O", "4d", 0, 0.1966, 0.5878]], "relaxed_in": "r²SCAN", "starting_structure": "a measured one from the Crystallography Open Database"}, "values": {"bulk_modulus_in_GPa": 31, "shear_modulus_in_GPa": 13, "Young's_modulus_in_GPa": 34}, "notes_on_the_results": {"notes": ["Elastic constants in GPa (atoms relaxed under strains of about 1%, x along a and y in the plane of a and b): C₁₁ = 37.7, C₁₂ = 25.1, C₁₃ = 11.2, C₂₂ = 81.8, C₂₃ = 14.2, C₃₃ = 73.2, C₄₄ = 15.3, C₅₅ = 4.6, C₆₆ = 10.1.", "A polycrystal, by Hill's mean: bulk modulus 30.8 GPa, shear modulus 12.8 GPa, Young's modulus 33.8 GPa, Poisson's ratio 0.32. The crystal is so anisotropic that the mean is only a rough guide, since Reuss's and Voigt's bounds put the shear modulus between 10.2 and 15.5 GPa."]}, "run_times": {"this_calculation": ["The learned potential PET-OMat, finite-difference Hessian to precondition DFT's relaxation, 7 runs (4 atoms): 9 to 10 s each on 4 vCPUs (AMD EPYC), summing to 68 s.", "VASP, r²SCAN relaxation in a fixed cell for the elastic constants, 6 runs (4 atoms, 384 k-points): from 1.7 min (4 steps) to 3.5 min (5 steps) on 16 vCPUs, summing to 15 min.", "VASP, r²SCAN relaxation in a fixed cell for the elastic constants (4 atoms, 384 k-points, 2 steps): 2.5 min on 4 vCPUs (AMD EPYC).", "Together these used 4.4 vCPU-hours."]}}